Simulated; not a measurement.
{"formula": "CoGaGe2", "space_group": "Cmcm", "property": "plasma frequency and Fermi velocity", "method": {"name": "r²SCAN", "program": "The DFT code and BoltzTraP2 26.3.1", "known_error": "In our tests on 28 metals, its plasma frequencies missed the measured ones by 13% in the median and were mostly too high, most of all in the magnets Fe and FeSn, at 1.7 and 2.6 times the measured."}, "notes": ["BoltzTraP2 interpolated the bands from 728 irreducible k-points. The sums over the Fermi surface are at 300 K, without spin–orbit coupling. The plasma frequency is Drude's, unscreened. All electrons are taken to have one mean free path λ, which isn't calculated. Correlations that make electrons heavier are left out.", "The remaining notes are on the crystal's structure and ground state.", "r²SCAN puts the magnetic metals Cr, Fe and Co too low in energy beside many of their compounds, so one that has been made can seem unstable, most of all where that element is among its competing phases."], "values": {"plasma_frequency_eV": 3.52, "rms_fermi_velocity_1e5_m_per_s": 4.66, "resistivity_times_mean_free_path_1e-16_ohm_m2": 21.8, "lowest_plasma_frequency_eV": 2.66, "highest_plasma_frequency_eV": 3.97, "resistivity_times_mean_free_path_along_best_axis_1e-16_ohm_m2": 19.1, "resistivity_times_mean_free_path_along_worst_axis_1e-16_ohm_m2": 29.5}, "structure": {"cell": {"a": 3.685, "b": 8.49, "c": 7.601}, "sites": [["Co", "4c", 0, 0.2139, 0.25], ["Ga", "4c", 0, 0.9273, 0.25], ["Ge", "8f", 0, 0.3566, 0.5462]], "relaxed_in": "r²SCAN", "starting_structure": "a calculated one from the Alexandria database"}, "ground_state": {"method": "r²SCAN", "program": "dft", "energy_above_hull_meV_per_atom": 167, "magnetic_order": "none"}, "notes_on_the_results": {"notes": ["The plasma frequency is 3.97 eV along a, 3.80 along c and 2.66 along b, with a root mean square of 3.52. On their own k-mesh, these sums have 0.32 states per eV and atom at the Fermi level.", "The resistivity times λ is 19.1 × 10⁻¹⁶ Ω m² along c, 19.4 along a and 29.5 along b, with a harmonic mean of 21.8."]}, "run_times": {"this_property": ["r²SCAN single point with band energies (8 atoms, 432 k-points, bands at 124 k-points): 19 s on 4 vCPUs (AMD EPYC).", "r²SCAN single point with band energies, 4 runs (8 atoms, 432 k-points): from 12 s (bands at 320 k-points) to 17 s (bands at 728 k-points) on 16 vCPUs (AMD EPYC), summing to 55 s.", "BoltzTraP2, band interpolation and Boltzmann transport, 3 runs (8 atoms, 6 bands): from 7 s (333 irreducible k-points) to 10 s (728 irreducible k-points) on 4 vCPUs (AMD EPYC), summing to 25 s.", "Together these used 18 vCPU-minutes."]}}